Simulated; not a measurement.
{"formula": "NbSeCl3", "space_group": "P2/c", "property": "orbital make-up of the electronic states", "method": {"name": "r²SCAN+rVV10, with Löwdin's projections of the states", "program": "our DFT code", "known_error": "In our tests on 61 crystals, our DFT code and VASP agreed within 0.05 eV on a centre and 1 point on a share nine times in ten, but another choice of orbitals often changes a share by 10 to 60% of itself, and typically moves a centre by 0.1 eV, or by 0.3 for an early metal's d and 0.7 for a metal's p."}, "notes": ["Our DFT code projects the states on free atoms' orbitals, made orthogonal by Löwdin's method, and our own script averages over energy, so counts and shares are approximate.", "A shell's centre is the mean energy of the middle 80% of its filled states, over all its element's atoms, and its marks are the means around their 10% and 90% points. Its count includes its share of the bonds, so a formally empty shell has one too.", "Energies are from the valence-band top, and states are counted down to −17 eV. A shell may have gaps between its marks, so its centre is a mean and needn't be a level. Weight in a distant band can pull a mark far out, and the centre too.", "The shares of the highest filled and the lowest empty state are means over any states that are degenerate with them. Those within 0.3 eV can differ, since a flatter band nearby can outweigh that state.", "The rest of the states lies in shells that aren't named, such as most elements' outer s, or in no orbital, as between the atoms. Most metals' empty p shells aren't projected on, so their neighbours' counts and shares take in part of that weight.", "These states are calculated without spin–orbit coupling, which would split Se 4p."], "caution": "The crystal's structure or ground state is in some doubt; see the notes after the results.", "values": {"filled_shells": {"Nb 4d": {"electrons_per_atom": 3.7, "centre_eV": null, "lower_mark_eV": null, "upper_mark_eV": -0.3}, "Se 4p": {"electrons_per_atom": 4.0, "centre_eV": -3.35, "lower_mark_eV": -6.2, "upper_mark_eV": -1.3}, "Cl 3p": {"electrons_per_atom": 5.3, "centre_eV": -3.6, "lower_mark_eV": -5.4, "upper_mark_eV": -2.0}}, "shares_within_0.3_eV_of_the_valence_band_top_percent": {"Nb 4d": 60, "Cl 3p": 28, "Se 4p": 10, "the rest": 3}, "shares_within_0.3_eV_of_the_conduction_band_bottom_percent": {"Nb 4d": 78, "Cl 3p": 16, "Se 4p": 3, "the rest": 3}, "shares_of_the_highest_filled_state_percent": {"Nb 4d": 58, "Cl 3p": 32, "Se 4p": 7, "the rest": 3}, "shares_of_the_lowest_empty_state_percent": {"Nb 4d": 82, "Cl 3p": 10, "Se 4p": 5, "the rest": 3}}, "structure": {"cell": {"a": 6.255, "b": 6.715, "c": 11.932, "beta": 98.67}, "sites": [["Nb", "4g", 0.0732, 0.145, 0.1459], ["Se", "4g", 0.1719, 0.429, 0.3016], ["Cl", "4g", 0.1563, 0.1793, 0.5446], ["Cl", "4g", 0.2508, 0.0507, 0.8046], ["Cl", "4g", 0.3612, 0.2905, 0.0673]], "relaxed_in": "r²SCAN+rVV10", "starting_structure": "a measured one from the Crystallography Open Database"}, "ground_state": {"method": "r²SCAN+rVV10", "program": "our DFT code", "energy_above_hull_meV_per_atom": 0, "magnetic_order": "none"}, "notes_on_the_results": {"notes": ["Part of Nb 4d lies far down, among the s bands, which pull its lower mark down to −10.4 eV, and can pull its centre too, which comes out at −3.60 eV, so neither is given as a value.", "The remaining notes are on the crystal's structure and ground state.", "At its size, the gap in r²SCAN+rVV10 is typically 20 to 40% too narrow, by our tests, and can be under half the real one."]}, "run_times": {"this_property": ["Our DFT code, r²SCAN+rVV10 single point with density of states (20 atoms, 48 k-points, 405-point k-mesh for the density of states): 42 s on 16 vCPUs (AMD EPYC)."]}}